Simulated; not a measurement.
{"formula": "Li2Sc2TiS6", "space_group": "C2/m", "property": "effective masses", "method": {"name": "r²SCAN without spin–orbit coupling or phonons, as the bare bands' conductivity masses, averaged over each edge's carriers at 300 K", "program": "The DFT code and BoltzTraP2 26.3.1", "known_error": "In our tests against HSE06 with spin–orbit coupling, r²SCAN's mean masses were 8% off for the electrons of 12 semiconductors and 13% off for the holes of nine, which were mostly too light."}, "notes": ["A carrier's mass is the harmonic mean over directions.", "The distance to the next band is the least at one k-point, among the states within 0.1 eV of the edge.", "Coordinates of k are in the reciprocal axes of the conventional cell.", "The remaining notes are on the crystal's structure and ground state.", "The gap in r²SCAN is typically 20 to 30% too narrow, by our tests."], "structure": {"cell": {"a": 6.299, "b": 10.823, "c": 6.431, "beta": 108.58}, "sites": [["Li", "4g", 0, 0.1653, 0], ["Sc", "4h", 0, 0.3334, 0.5], ["Ti", "2c", 0, 0, 0.5], ["S", "4i", 0.2402, 0, 0.2679], ["S", "8j", 0.2354, 0.1608, 0.7335]], "relaxed_in": "r²SCAN", "starting_structure": "a calculated one from the Alexandria database"}, "values": {"electron_mass_mₑ": 1.0, "electron_masses_by_direction_mₑ": {"along a": 0.86, "along b": 0.88, "normal to the ab plane": 1.6}, "electron_density_of_states_mass_mₑ": 2.4, "effective_density_of_conduction_states_at_300_K_per_cm3": 9.2e+19, "conduction_bottom_at": "zone-boundary point k = (0, 1, 0)", "distance_to_the_next_conduction_band_eV": 0.11, "hole_mass_mₑ": 0.57, "hole_masses_by_direction_mₑ": {"along b": 0.33, "at 2° from a": 0.51, "at 2° from the normal to the ab plane": 4.5}, "hole_density_of_states_mass_mₑ": 1.0, "effective_density_of_valence_states_at_300_K_per_cm3": 2.5e+19, "valence_top_at": "Γ", "distance_to_the_next_valence_band_eV": 0.01}, "ground_state": {"method": "r²SCAN", "program": "dft", "energy_above_hull_meV_per_atom": 24, "magnetic_order": "none"}, "run_times": {"this_property": ["r²SCAN single point with band energies (11 atoms, 45 k-points, bands at 84 k-points): 25 s on 4 vCPUs (Intel Xeon).", "r²SCAN single point with band energies, 4 runs (11 atoms, 45 k-points): from 8 s (bands at 320 k-points) to 20 s (bands at 302 k-points) on 16 vCPUs, summing to 52 s.", "BoltzTraP2, band interpolation and Boltzmann transport (11 atoms, 6 bands, 603 irreducible k-points): 10 s on 4 vCPUs (AMD EPYC).", "Together these used 16 vCPU-minutes."]}}